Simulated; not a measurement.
{"formula": "BiCuSF2", "space_group": "Cmcm", "property": "surface energy and band edges", "of": {"face": "(1 3 0)", "termination": "S, with Bi at 0.12 Å beneath it as cut"}, "method": {"name": "r²SCAN on a slab, with HSE06 for the band edges that are marked so", "program": "dft", "known_error": "In our tests on ten faces, ionisation energies were on average 0.4 eV off in HSE06 and 0.8 in r²SCAN, and up to 1.1 and 1.7 too low (MgO), and seven faces' affinities 0.3 and 0.4 eV off on average, and up to 0.9 and 1.2; the surface energy is untested."}, "notes": ["The band edges are the crystal's own, and leave out the face's states in the gap.", "The cut breaks 6.4 Bi–F (2.55 Å) and 3.2 Bi–S (2.73 Å) bonds per nm², for the two new faces together.", "The slab is bare and stoichiometric. A learned potential (PET-OMat) chose its cut and starting positions, from which r²SCAN relaxed it, with its middle held. A reconstruction may have been missed.", "The remaining notes are on the crystal's structure and ground state.", "r²SCAN puts Cu's and Ag's filled d levels too high, so such a compound's gap is typically 1 to 2 eV too narrow, and can close.", "With spin–orbit coupling a gap in r²SCAN is usually too narrow, so it needn't be nearer the real one than the gap without."], "values": {"surface_energy_J_per_m2": 0.36, "ionisation_energy_eV": 5.52, "electron_affinity_eV": 3.61, "ionisation_energy_hse06_eV": 6.23, "electron_affinity_hse06_eV": 3.41, "gap_at_face_eV": 1.71, "filled_surface_states_above_valence_top_eV": 0.2, "tensile_surface_stress_averaged_over_directions_N_per_m": 0.2, "outer_atoms_move_out_from_slab_middle_A": {"S": 0.05}}, "structure": {"cell": {"a": 3.864, "b": 12.629, "c": 7.251}, "sites": [["Bi", "4c", 0, 0.2607, 0.25], ["Cu", "4a", 0, 0, 0], ["S", "4c", 0, 0.913, 0.25], ["F", "8f", 0, 0.3142, 0.5604]], "relaxed_in": "r²SCAN", "starting_structure": "a calculated one from the Open Quantum Materials Database", "slab": {"atoms": 60, "thickness_A": 17.1, "surface_cell": {"a": 7.25, "b": 8.57, "gamma": 90.0}}}, "ground_state": {"method": "r²SCAN", "program": "dft", "energy_above_hull_meV_per_atom": 72, "magnetic_order": "none"}, "notes_on_the_results": {"notes": ["The values leave out spin–orbit coupling, which takes the crystal's gap from 1.91 to 1.58 eV, and can move both band edges."]}, "run_times": {"this_property": ["The learned potential PET-OMat, first guess at the structure, which DFT may not use (10 atoms): 7 s on 4 vCPUs (AMD EPYC).", "The learned potential PET-OMat, screening and relaxations of candidate slabs, 3 runs (at most 128 atoms): from 50 s (1 face) to 9.7 min (13 faces) on 16 vCPUs, summing to 13 min.", "r²SCAN relaxation in a fixed cell, 6 runs (cell with vacuum): from 30 s (40 atoms, 9 k-points, 8 steps) to 2.1 min (90 atoms, 6 k-points, 10 steps) on 16 vCPUs (Intel Xeon), summing to 6.0 min.", "r²SCAN single point, 6 runs (cell with vacuum): from 16 s (40 atoms, 9 k-points) to 70 s (90 atoms, 6 k-points) on 16 vCPUs (Intel Xeon), summing to 3.0 min.", "r²SCAN single point, 6 runs: from 9 s (10 atoms, 81 k-points) to 80 s (60 atoms, 2 k-points, cell with vacuum) on 4 vCPUs (Intel Xeon), summing to 4.3 min.", "r²SCAN single point with band energies, 3 runs (cell with vacuum): from 61 s (60 atoms, 9 k-points, bands at 16 k-points) to 92 s (90 atoms, 6 k-points, bands at 14 k-points) on 16 vCPUs (Intel Xeon), summing to 3.7 min.", "r²SCAN single point with band energies (10 atoms, 48 k-points, bands at 1 k-point): 9 s on 4 vCPUs (Intel Xeon).", "HSE06 single point with band energies (10 atoms, 48 k-points, bands at 1 k-point): 13 s on 16 vCPUs (AMD EPYC).", "HSE06 single point, 3 runs (cell with vacuum): from 84 s to 2.1 min (both of those: 40 atoms, 4 k-points) on 16 vCPUs (Intel Xeon), summing to 5.5 min.", "Together these used 8.7 vCPU-hours.", "These runs were for 3 cuts of its faces together."]}}